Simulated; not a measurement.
{"formula": "ZnSiAs2", "space_group": "I-42d", "property": "relaxed structure and ground state", "method": {"name": "r²SCANh", "program": "dft", "in_general": "The crystal is relaxed with density functional theory in a plane-wave PAW code, using r²SCANh, a hybrid of r²SCAN with a tenth of exact exchange, with spin. DFT starts from a learned potential's guess (PET-MAD or PET-OMat) where that lies near the starting structure, and from the starting structure too where the guess goes far. A few collinear magnetic orders are tried wherever a moment survives, and the relaxation keeps the starting symmetry unless such an order lowers it. All this is at 0 K, for perfectly ordered crystals, without zero-point energy, spin–orbit coupling, a Hubbard U or long-range dispersion forces. Here r²SCAN relaxes each crystal first and searches its magnetic orders. r²SCANh then relaxes it again on a coarser k-mesh, and its energy is corrected to the usual mesh by the change that r²SCAN shows between the two. That leaves an error of about 2 meV per atom in an insulator, and up to 20 in a metal. Where both functionals give a crystal no moments and a gap of over 0.15 eV, and r²SCAN shows that the coarser mesh displaces its structure, that is corrected in the same way."}, "values": {"volume_Å3_per_atom": 21.37, "density_g_per_cm3": 4.73, "formation_energy_eV_per_atom": -0.3, "band_gap_eV": 1.87, "least_direct_gap_eV": 1.87, "magnetic_order": "none"}, "structure": {"cell": {"a": 5.601, "c": 10.898}, "sites": [["Zn", "4a", 0, 0, 0], ["Si", "4b", 0, 0, 0.5], ["As", "8d", 0.2639, 0.25, 0.125]], "relaxed_in": "r²SCANh", "starting_structure": "a calculated one from the Materials Project", "before_relaxation": {"space_group": "I-42d", "cell": {"a": 5.607, "c": 10.939}, "sites": [["Zn", "4a", 0, 0, 0], ["Si", "4b", 0, 0, 0.5], ["As", "8d", 0.2628, 0.25, 0.125]]}}, "notes_on_the_results": {"notes": ["Relaxed ZnSiAs₂: space group I-42d, 8 atoms in the primitive cell, 21.37 Å³ per atom, 4.73 g/cm³", "Neighbours: Zn has 4 As at 2.45 Å [ZnAs₄ tetrahedron]. Si has 4 As at 2.36 Å [SiAs₄ tetrahedron]. As has 2 Si at 2.36 Å and 2 Zn at 2.45 Å. The shortest Zn–Zn distance is 3.91 Å, Zn–Si 3.91 Å and Si–Si 3.91 Å.", "Formation energy: −0.300 eV per atom, from hcp Zn (space group P6_3/mmc), Si (space group Fd-3m) and grey As (space group R-3m).", "Magnetism: no moments.", "r²SCAN had relaxed the crystal to 21.46 Å³ per atom.", "Band gap (r²SCANh): 1.87 eV, direct, at Γ. On this structure r²SCAN's gap is 1.42 eV, and direct."]}, "run_times": {"this_calculation": ["r²SCAN single point, 4 runs (8 atoms): from 3 s (32 k-points) to 21 s (75 k-points, spin-polarised) on 4 vCPUs (AMD EPYC), summing to 41 s.", "r²SCAN relaxation (8 atoms, 75 k-points, 4 steps): 17 s on 4 vCPUs (AMD EPYC).", "r²SCANh relaxation (8 atoms, 32 k-points, 4 steps): 43 s on 16 vCPUs (AMD EPYC).", "r²SCAN single point with band energies, 2 runs (8 atoms, 75 k-points): 5 s (bands at 21 k-points) and 10 s (bands at 38 k-points) on 4 vCPUs.", "r²SCANh single point with band energies (8 atoms, 5×5×5 k-mesh, bands at 3 k-points): 56 s on 16 vCPUs (AMD EPYC).", "Together these used 31 vCPU-minutes."]}}